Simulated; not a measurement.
{"formula": "Ca2AlRhO6", "space_group": "P2_1/c", "property": "magnetic moments under pressure", "method": {"name": "r²SCAN, from cells of slightly less and more volume with the shape and atoms relaxed, at 0 K", "program": "dft", "known_error": "In our tests of r²SCAN on three strongly magnetic metals, the net moment's fall with pressure was within 12% of the measured one in two of them, but three times too small in YFe₂, and in 29 crystals whose d ln m/d ln V was 1 or more, another meta-GGA found no magnetic order in half, and typically differed by a factor of two in the rest."}, "notes": ["The remaining notes are on the crystal's structure and ground state.", "Without a U, r²SCAN can turn an insulating oxide or halide with moments into a metal.", "r²SCAN can give a metal moments that are too large, or that the real one lacks, and can choose the wrong order."], "caution": "The crystal's structure or ground state is in some doubt; see the notes after the results.", "structure": {"cell": {"a": 5.297, "b": 5.363, "c": 9.189, "beta": 125.19}, "sites": [["Ca", "4e", 0.2577, 0.0426, 0.749], ["Al", "2a", 0, 0, 0], ["Rh", "2d", 0.5, 0, 0.5], ["O", "4e", 0.1712, 0.0147, 0.2457], ["O", "4e", 0.2431, 0.7139, 0.0387], ["O", "4e", 0.3262, 0.2059, 0.0389]], "relaxed_in": "r²SCAN", "starting_structure": "a calculated one from the Alexandria database"}, "values": {"log_moment_slope_with_log_volume": 0.05, "hydrostatic_bulk_modulus_GPa": 188}, "ground_state": {"method": "r²SCAN", "program": "dft", "energy_above_hull_meV_per_atom": 24, "magnetic_order": "ferromagnetic"}, "notes_on_the_results": {"notes": ["With 2% less and more volume (steps of 0.02 in ln V), and the shape and atoms relaxed, in the same magnetic order, the pressure changes by +3.91 and −3.59 GPa, which is a bulk modulus of 188 GPa. Each 1% of volume changes a by 0.32%, b by 0.36% and c by 0.32%, and the angles too.", "The integral of the spin density's size, which is 0.21 μB per atom, changes by −0.10% when squeezed and by +0.11% when stretched, so d ln m/d ln V is 0.05. The net moment doesn't change.", "The remaining notes are on the crystal's structure and ground state.", "The ground state leaves out spin–orbit coupling, which is strong on Rh, and can change or remove the moments, and with them the order and any gap."]}, "run_times": {"this_property": ["r²SCAN relaxation in a fixed cell, 7 runs (20 atoms, 420 k-points, spin-polarised): from 37 s (2 steps) to 83 s (3 steps) on 16 vCPUs (AMD EPYC), summing to 6.6 min."]}}